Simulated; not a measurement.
{"formula": "Cu6TaNbS8", "space_group": "P-4m2", "property": "piezoelectric response", "method": {"name": "r²SCAN, from the Berry phases and stresses of strained cells, the Born charges and the vibrations at Γ, at 0 K", "program": "dft", "known_error": "In our tests of r²SCAN on three crystals like wurtzite, d₃₃ was 2 to 20% from the measured one, and a soft crystal's coefficients, or those whose electrons' and atoms' parts largely cancel, can be much further off."}, "notes": ["The coefficients are the independent ones of one domain, in Voigt's notation, with x along a and y in the plane of a and b. e is for a held strain, and d for a free crystal. Both change sign in the inverted crystal.", "The values leave out spin–orbit coupling.", "The remaining notes are on the crystal's structure and ground state.", "r²SCAN puts Cu's and Ag's filled d levels too high, so such a compound's gap is typically 0.6 to 1.1 eV too narrow, and can close."], "structure": {"cell": {"a": 7.763, "c": 5.489}, "sites": [["Cu", "1a", 0, 0, 0], ["Cu", "1b", 0.5, 0.5, 0], ["Cu", "4i", 0.2495, 0.2495, 0.5], ["Ta", "1c", 0.5, 0.5, 0.5], ["Nb", "1d", 0, 0, 0.5], ["S", "4j", 0.243, 0, 0.2569], ["S", "4k", 0.2574, 0.5, 0.2575]], "relaxed_in": "r²SCAN", "starting_structure": "a calculated one from the Materials Project"}, "values": {"largest_longitudinal_e_C_per_m2": 0.11, "largest_longitudinal_d_pC_per_N": 2.9, "largest_shear_d_pC_per_N": 5.0, "size_of_hydrostatic_d_pC_per_N": 0.0, "largest_longitudinal_g_mV_m_per_N": 51.1, "largest_thickness_coupling_k2_percent": 0.3, "largest_shear_thickness_coupling_k2_percent": 0.9, "largest_clamped_film_e31f_C_per_m2": 0.13, "largest_harvesting_figure_GPa": 0.31, "e_C_per_m2": {"e15": -0.1, "e31": -0.1}, "d_pC_per_N": {"d15": -5.0, "d31": -2.5}, "elastic_constants_GPa": {"C11": 76.9, "C12": 36.7, "C13": 14.8, "C33": 99.0, "C44": 20.1, "C66": 42.1}}, "ground_state": {"method": "r²SCAN", "program": "dft", "energy_above_hull_meV_per_atom": 0, "magnetic_order": "none"}, "notes_on_the_results": {"notes": ["The longitudinal e is largest in size along (x, y, z) = (0.82, 0.00, 0.58), at −0.11 C/m². Of that, +0.08 comes from the electrons with the atoms held, and −0.19 from the atoms' shifts, to which the vibration at 415 cm⁻¹ (81% S and 17% Ta, by kinetic energy) gives −0.11.", "A plate's most nearly longitudinal thickness vibration has a coupling k² of up to 0.3%, with the plate's normal along (x, y, z) = (0.82, 0.00, 0.58). Along it, the static permittivity with the cell held is 6.3, and the stiffness against stretching is 70 GPa. A shear thickness vibration's k² is up to 0.9%, with the normal along a. Its motion is along (x, y, z) = (0.00, 0.00, 1.00), with an e of 0.10 C/m² in size and a stiffness at zero field of 20.1 GPa. The static permittivity along that normal is 6.3.", "In a film that its substrate holds in the plane, the transverse coefficient e₃₁,f, which is the charge on its faces for a stretch in the plane, is up to 0.13 C/m² in size, with the film's normal along (x, y, z) = (0.32, 0.87, 0.39). With that normal, e₃₁,f is −0.13 C/m² for a stretch along (x, y, z) = (0.50, −0.50, 0.71), against −0.03 for one across that. Of the −0.13, +0.10 comes from the electrons with the atoms held, and −0.23 from the atoms' shifts, to which the vibration at 415 cm⁻¹ (81% S and 17% Ta, by kinetic energy) gives −0.17. The harvesting figure e₃₁,f²/ε is up to 0.31 GPa, with the normal along (x, y, z) = (0.32, 0.87, 0.39), where the film's relative permittivity is 6.3.", "In size, the largest longitudinal d is 2.9 pC/N, along (x, y, z) = (0.82, 0.00, 0.58). The largest voltage coefficient g of a plate with electrodes on its faces, which is d over the free crystal's permittivity, both along its normal, is 51.1 mV m/N, along (x, y, z) = (0.82, 0.00, 0.58). The largest shear coefficient of any cut is 5.0 pC/N in size, with the field along a, and the shear in a plane that contains the field. The crystal isn't polar, so an equal pressure on all sides gives no polarisation."]}, "run_times": {"this_property": ["r²SCAN DFPT Γ-point phonons, permittivity and Born charges with their ground state (16 atoms, 48 k-points, further k-points of its own for the field's response): 59 s on 16 vCPUs (AMD EPYC).", "r²SCAN single point with Berry-phase polarisation, 3 runs (16 atoms, 150 k-points): 27 to 37 s each on 4 vCPUs (AMD EPYC), summing to 1.7 min.", "r²SCAN single point with Berry-phase polarisation, 2 runs (16 atoms, 150 k-points): 13 to 19 s each on 16 vCPUs (AMD EPYC).", "Together these used 31 vCPU-minutes."]}}